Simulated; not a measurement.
{"formula": "Ti4Ir2Zn3", "space_group": "C2/m", "property": "relaxed structure and formation energy", "method": {"name": "r²SCAN", "program": "dft", "known_error": "On alloys and other crystals with few anions or none in our tests, it missed measured formation enthalpies by 0.05 eV per atom and volumes by 1.5% on average. Its competing phases and elements may have used any of our builds. Put on one zero, their energies agreed within 0.13 meV per atom in nine of ten, but about one magnetic run in fifty ended in another state."}, "notes": ["The values with spin–orbit coupling rest on a further run, with no atom moved. All the others leave it out.", "The hull is built from a list of measured and predicted phases of these elements, in the same method. Most of those were relaxed by a learned potential and then loosely by DFT, which in a few left the potential's cell as it was.", "In our tests the cohesive energies of 22 transition metals missed by 0.4 eV per atom on average, and a compound carries its elements' errors in proportion.", "The states at the Fermi level are averaged over about 0.1 eV.", "A label such as Ti1 counts that element's sites, in the structure's order.", "The formation energy is relative to ω-Ti (lower in r²SCAN than its usual form), fcc Ir and hcp Zn.", "Our list of phases has no other structure of this formula, so none was compared."], "caution": "Some of these results are doubtful; see the notes after them.", "structure": {"cell": {"a": 7.438, "b": 4.31, "c": 8.704, "beta": 90.77}, "sites": [["Ti", "4i", 0.0023, 0, 0.6721], ["Ti", "4i", 0.3348, 0, 0.1158], ["Ir", "4i", 0.3295, 0, 0.8178], ["Zn", "2a", 0, 0, 0], ["Zn", "4i", 0.3334, 0, 0.5082]], "relaxed_in": "r²SCAN", "before_relaxation": {"source": "a calculated one from the Alexandria database", "space_group": "C2/m", "cell": {"a": 7.496, "b": 4.355, "c": 8.701, "beta": 91.61}, "sites": [["Ti", "4i", 0.0051, 0, 0.6716], ["Ti", "4i", 0.3362, 0, 0.1175], ["Ir", "4i", 0.3259, 0, 0.8174], ["Zn", "2a", 0, 0, 0], ["Zn", "4i", 0.3335, 0, 0.5032]]}}, "values": {"formation_energy_eV_per_atom": -0.512, "energy_above_hull_meV_per_atom": 82, "cohesive_energy_eV_per_atom": 4.67, "band_gap_eV": 0.0, "states_at_fermi_level_per_eV_per_atom": 0.73, "unenhanced_sommerfeld_coefficient_mJ_per_K2_per_mol_of_atoms": 1.72, "density_g_per_cm3": 9.19, "volume_Å3_per_atom": 15.5, "magnetic_order": "none", "formation_energy_with_spin_orbit_eV_per_atom": -0.514, "band_gap_with_spin_orbit_eV": 0.0, "states_at_fermi_level_with_spin_orbit_per_eV_per_atom": 0.71, "dimensions_of_bonding": 3, "is_polar": false, "nearest_neighbours_Å": {"Zn–Zn": 2.48, "Ti–Ir": 2.55, "Ti–Zn": 2.67}, "neighbours": {"Ti1": "3 Ir (1 at 2.73 and 2 at 2.82 Å), 7 Zn at 2.85 to 2.94 Å and 4 Ti (1 at 3.00, 2 at 3.08 and 1 at 3.13 Å)", "Ti2": "4 Ir (2 at 2.55, 1 at 2.56 and 1 at 2.59 Å), 3 Zn (1 at 2.67 and 2 at 2.68 Å) and 6 Ti (2 at 3.08, 1 at 3.13 and 3 at 3.20 Å)", "Ir": "7 Ti at 2.55 to 2.82 Å and 4 Zn (1 at 2.70, 1 at 2.94 and 2 at 2.95 Å)", "Zn1": "8 Ti (2 at 2.67, 4 at 2.68 and 2 at 2.85 Å) and 6 Ir (2 at 2.94 and 4 at 2.95 Å)", "Zn2": "3 Zn (1 at 2.48 and 2 at 2.49 Å), 1 Ir at 2.70 Å and 6 Ti at 2.86 to 2.94 Å"}, "lowest_mixture_of_other_formulas": [{"formula": "TiZn2", "space_group": "P6_3/mmc", "share_of_atoms": 0.5, "formation_energy_eV_per_atom": -0.29, "structure_is_from": "the Materials Project"}, {"formula": "TiIr", "space_group": "Cmmm", "share_of_atoms": 0.333, "formation_energy_eV_per_atom": -0.957, "structure_is_from": "OQMD"}, {"formula": "Ti2Ir", "space_group": "I4/mmm", "share_of_atoms": 0.167, "formation_energy_eV_per_atom": -0.781, "structure_is_by_analogy": true}], "energy_above_that_mixture_meV_per_atom": 82}, "notes_on_the_results": {"notes": ["DFT reaches this structure both by itself and after a learned potential has taken the relaxation's first steps. No distortion of lower symmetry was looked for, except any that an order of spins or orbitals brings, so the crystal may be unstable against one.", "In a separate calculation of its elastic constants at 0 K, a strain lowered the structure's energy, so it came out mechanically unstable. These values are for it undistorted.", "No lower state came from starting with parallel or opposed spins."]}, "run_times": {"relaxation_and_ground_state": ["The learned potential PET-MAD, first guess at the structure, which DFT may not use (9 atoms): 14 s on 4 vCPUs (AMD EPYC).", "r²SCAN single point, 8 runs (9 atoms): from 12 s (216 k-points, light settings) to 56 s (216 k-points, spin-polarised, light settings) on 4 vCPUs (Intel Xeon), summing to 3.6 min.", "r²SCAN single point, 4 runs (18 atoms, spin-polarised, light settings): from 16 s (108 k-points) to 26 s (120 k-points) on 16 vCPUs (AMD EPYC), summing to 78 s.", "r²SCAN relaxation, 2 runs (9 atoms): 15 s (288 k-points, 9 steps) and 28 s (720 k-points, 6 steps) on 16 vCPUs (AMD EPYC).", "r²SCAN relaxation (9 atoms, 108 k-points, 6 steps): 23 s on 4 vCPUs (Intel Xeon).", "r²SCAN single point with band energies (9 atoms, 324 k-points, bands at 418 k-points): 12 s on 16 vCPUs (AMD EPYC).", "r²SCAN single point with density of states (9 atoms, 144 k-points, 1,152-point k-mesh for the density of states): 11 s on 16 vCPUs (AMD EPYC).", "r²SCAN+SOC single point with density of states (9 atoms, 144 k-points, 1,152-point k-mesh for the density of states): 32 s on 16 vCPUs (AMD EPYC).", "Together these used 64 vCPU-minutes."]}}